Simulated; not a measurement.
{"series": "On LaCl₃(10-10), one La atom takes one C₂H₅ after another", "what_changes": "their number", "about": "These values are gathered from the members' own records, and the series may have further members that aren't given here. A pair of members is compared in the methods that have both. The methods disagree on it if two put it in opposite orders, each by more than any stated margin, and it's otherwise too close to tell if one is within that margin. Signs are counted likewise. A percentage is null where the mean size is within the margin. Agreement between methods doesn't show that they're right.", "quantities": [{"quantity": "the energy to take up the last ligand from its acid, in eV", "methods_and_checks": ["A model of a step in thermal atomic layer etching. Materials and reagents are varied systematically, so this pair needn't be a known or workable etch. Each value is the energy of its equation's right side less the left, so a large positive one is a very unfavourable step. What isn't in square brackets is a gas. Each gas is the one written molecule, though some would condense or form dimers, as those of Al and Ga do strongly. Plane-wave PAW DFT, with no zero-point terms. Learned potentials proposed the structures, r²SCAN+rVV10 converged them, and any other method is a single point on those. RPBE has no dispersion term, so can put a state that dispersion binds, as it does a large adsorbed molecule, far too high. This sort missed our check against the temperatures at which chlorosilanes and TiCl₄ begin to etch fluoride powders, which tests only an order. Over 17 cases, the energy of an atom's whole removal from one flat face in r²SCAN+rVV10 put 28 of 38 like pairs (74%) in the measured order, where the mark was 75% and chance gives 50%. Those cases rest on seven slabs, and no other ligand or sort of surface was tested. With two or more ligands on the atom, one search alone can miss a far lower form. "], "members": [{"member": "1", "note": "[surface] + C₂H₆ → [La with 1 C₂H₅] + HCl.", "r²SCAN+rVV10": 2.85, "HSE06-D3(BJ)": 2.86, "rev-vdW-DF2": 2.76, "RPBE": 3.0, "ωB97M-V": 2.85}, {"member": "2", "note": "[La with 1 C₂H₅] + C₂H₆ → [La with 2 C₂H₅] + HCl. With 2 C₂H₅, a form with a ligand on a neighbouring atom may lie lower.", "r²SCAN+rVV10": 2.96, "HSE06-D3(BJ)": 2.95, "rev-vdW-DF2": 2.85, "RPBE": 3.04, "ωB97M-V": 2.96}, {"member": "3", "note": "[La with 2 C₂H₅] + C₂H₆ → [La with 3 C₂H₅] + HCl. With 2 C₂H₅, a form with a ligand on a neighbouring atom may lie lower. With 3 C₂H₅, a form with a ligand on a neighbouring atom may lie lower. With 3 C₂H₅, a ligand is mainly bonded to a neighbouring La atom.", "r²SCAN+rVV10": 3.34, "HSE06-D3(BJ)": 3.3, "rev-vdW-DF2": 3.22, "RPBE": 3.29, "ωB97M-V": 3.42}], "agreement": {"margin": 0.03, "all methods but RPBE": {"on_each_member's_sign": {"agree": 3, "disagree": 0}, "on_each_pair's_order": {"agree": 3, "disagree": 0}}, "all methods": {"on_each_member's_sign": {"agree": 3, "disagree": 0}, "on_each_pair's_order": {"agree": 3, "disagree": 0}}, "HSE06-D3(BJ) against r²SCAN+rVV10": {"on_each_member's_sign": {"agree": 3, "disagree": 0}, "on_each_pair's_order": {"agree": 3, "disagree": 0}, "mean_difference": -0.0133, "mean_absolute_difference_as_percent_of_the_mean_size": 0.7, "mean_absolute_difference_in_changes_between_members_as_percent_of_their_mean_size": 10.2}, "rev-vdW-DF2 against r²SCAN+rVV10": {"on_each_member's_sign": {"agree": 3, "disagree": 0}, "on_each_pair's_order": {"agree": 3, "disagree": 0}, "mean_difference": -0.107, "mean_absolute_difference_as_percent_of_the_mean_size": 3.5, "mean_absolute_difference_in_changes_between_members_as_percent_of_their_mean_size": 6.1}, "ωB97M-V against r²SCAN+rVV10": {"on_each_member's_sign": {"agree": 3, "disagree": 0}, "on_each_pair's_order": {"agree": 3, "disagree": 0}, "mean_difference": 0.0267, "mean_absolute_difference_as_percent_of_the_mean_size": 0.9, "mean_absolute_difference_in_changes_between_members_as_percent_of_their_mean_size": 16.3}, "RPBE against r²SCAN+rVV10": {"on_each_member's_sign": {"agree": 3, "disagree": 0}, "on_each_pair's_order": {"agree": 3, "disagree": 0}, "mean_difference": 0.06, "mean_absolute_difference_as_percent_of_the_mean_size": 3.1, "mean_absolute_difference_in_changes_between_members_as_percent_of_their_mean_size": 40.8}}}, {"quantity": "the energy for the atom to leave with its ligands, in eV", "methods_and_checks": ["A model of a step in thermal atomic layer etching. Materials and reagents are varied systematically, so this pair needn't be a known or workable etch. Each value is the energy of its equation's right side less the left, so a large positive one is a very unfavourable step. What isn't in square brackets is a gas. Each gas is the one written molecule, though some would condense or form dimers, as those of Al and Ga do strongly. Plane-wave PAW DFT, with no zero-point terms. Learned potentials proposed the structures, r²SCAN+rVV10 converged them, and any other method is a single point on those. RPBE has no dispersion term, so can put a state that dispersion binds, as it does a large adsorbed molecule, far too high. This sort missed our check against the temperatures at which chlorosilanes and TiCl₄ begin to etch fluoride powders, which tests only an order. Over 17 cases, the energy of an atom's whole removal from one flat face in r²SCAN+rVV10 put 28 of 38 like pairs (74%) in the measured order, where the mark was 75% and chance gives 50%. Those cases rest on seven slabs, and no other ligand or sort of surface was tested. With two or more ligands on the atom, one search alone can miss a far lower form. "], "members": [{"member": "1", "note": "[La with 1 C₂H₅] → [vacancy] + LaCl₂(C₂H₅).", "r²SCAN+rVV10": 4.69, "HSE06-D3(BJ)": 4.81, "rev-vdW-DF2": 4.27, "RPBE": 1.79, "ωB97M-V": 5.19}, {"member": "2", "note": "[La with 2 C₂H₅] → [vacancy] + LaCl(C₂H₅)₂. With 2 C₂H₅, a form with a ligand on a neighbouring atom may lie lower.", "r²SCAN+rVV10": 4.47, "HSE06-D3(BJ)": 4.56, "rev-vdW-DF2": 4.07, "RPBE": 1.48, "ωB97M-V": 4.98}, {"member": "3", "note": "[La with 3 C₂H₅] → [vacancy] + La(C₂H₅)₃. With 3 C₂H₅, a form with a ligand on a neighbouring atom may lie lower. With 3 C₂H₅, a ligand is mainly bonded to a neighbouring La atom.", "r²SCAN+rVV10": 3.97, "HSE06-D3(BJ)": 4.08, "rev-vdW-DF2": 3.6, "RPBE": 1.03, "ωB97M-V": 4.42}], "agreement": {"margin": 0.03, "all methods but RPBE": {"on_each_member's_sign": {"agree": 3, "disagree": 0}, "on_each_pair's_order": {"agree": 3, "disagree": 0}}, "all methods": {"on_each_member's_sign": {"agree": 3, "disagree": 0}, "on_each_pair's_order": {"agree": 3, "disagree": 0}}, "HSE06-D3(BJ) against r²SCAN+rVV10": {"on_each_member's_sign": {"agree": 3, "disagree": 0}, "on_each_pair's_order": {"agree": 3, "disagree": 0}, "mean_difference": 0.107, "mean_absolute_difference_as_percent_of_the_mean_size": 2.4, "mean_absolute_difference_in_changes_between_members_as_percent_of_their_mean_size": 4.2}, "rev-vdW-DF2 against r²SCAN+rVV10": {"on_each_member's_sign": {"agree": 3, "disagree": 0}, "on_each_pair's_order": {"agree": 3, "disagree": 0}, "mean_difference": -0.397, "mean_absolute_difference_as_percent_of_the_mean_size": 9.1, "mean_absolute_difference_in_changes_between_members_as_percent_of_their_mean_size": 6.9}, "ωB97M-V against r²SCAN+rVV10": {"on_each_member's_sign": {"agree": 3, "disagree": 0}, "on_each_pair's_order": {"agree": 3, "disagree": 0}, "mean_difference": 0.487, "mean_absolute_difference_as_percent_of_the_mean_size": 11.1, "mean_absolute_difference_in_changes_between_members_as_percent_of_their_mean_size": 8.3}, "RPBE against r²SCAN+rVV10": {"on_each_member's_sign": {"agree": 3, "disagree": 0}, "on_each_pair's_order": {"agree": 3, "disagree": 0}, "mean_difference": -2.94, "mean_absolute_difference_as_percent_of_the_mean_size": 67.3, "mean_absolute_difference_in_changes_between_members_as_percent_of_their_mean_size": 12.5}}}, {"quantity": "the energy of the whole removal from this site, in eV", "methods_and_checks": ["A model of a step in thermal atomic layer etching. Materials and reagents are varied systematically, so this pair needn't be a known or workable etch. Each value is the energy of its equation's right side less the left, so a large positive one is a very unfavourable step. What isn't in square brackets is a gas. Each gas is the one written molecule, though some would condense or form dimers, as those of Al and Ga do strongly. Plane-wave PAW DFT, with no zero-point terms. Learned potentials proposed the structures, r²SCAN+rVV10 converged them, and any other method is a single point on those. RPBE has no dispersion term, so can put a state that dispersion binds, as it does a large adsorbed molecule, far too high. This sort missed our check against the temperatures at which chlorosilanes and TiCl₄ begin to etch fluoride powders, which tests only an order. Over 17 cases, the energy of an atom's whole removal from one flat face in r²SCAN+rVV10 put 28 of 38 like pairs (74%) in the measured order, where the mark was 75% and chance gives 50%. Those cases rest on seven slabs, and no other ligand or sort of surface was tested. With two or more ligands on the atom, one search alone can miss a far lower form. "], "members": [{"member": "1", "note": "[surface] + C₂H₆ → [vacancy] + LaCl₂(C₂H₅) + HCl.", "r²SCAN+rVV10": 7.54, "HSE06-D3(BJ)": 7.67, "rev-vdW-DF2": 7.03, "RPBE": 4.79, "ωB97M-V": 8.05}, {"member": "2", "note": "[surface] + 2 C₂H₆ → [vacancy] + LaCl(C₂H₅)₂ + 2 HCl.", "r²SCAN+rVV10": 10.28, "HSE06-D3(BJ)": 10.37, "rev-vdW-DF2": 9.68, "RPBE": 7.51, "ωB97M-V": 10.79}, {"member": "3", "note": "[surface] + 3 C₂H₆ → [vacancy] + La(C₂H₅)₃ + 3 HCl.", "r²SCAN+rVV10": 13.12, "HSE06-D3(BJ)": 13.19, "rev-vdW-DF2": 12.43, "RPBE": 10.35, "ωB97M-V": 13.66}], "agreement": {"margin": 0.03, "all methods but RPBE": {"on_each_member's_sign": {"agree": 3, "disagree": 0}, "on_each_pair's_order": {"agree": 3, "disagree": 0}}, "all methods": {"on_each_member's_sign": {"agree": 3, "disagree": 0}, "on_each_pair's_order": {"agree": 3, "disagree": 0}}, "HSE06-D3(BJ) against r²SCAN+rVV10": {"on_each_member's_sign": {"agree": 3, "disagree": 0}, "on_each_pair's_order": {"agree": 3, "disagree": 0}, "mean_difference": 0.0967, "mean_absolute_difference_as_percent_of_the_mean_size": 0.9, "mean_absolute_difference_in_changes_between_members_as_percent_of_their_mean_size": 1.1}, "rev-vdW-DF2 against r²SCAN+rVV10": {"on_each_member's_sign": {"agree": 3, "disagree": 0}, "on_each_pair's_order": {"agree": 3, "disagree": 0}, "mean_difference": -0.6, "mean_absolute_difference_as_percent_of_the_mean_size": 5.8, "mean_absolute_difference_in_changes_between_members_as_percent_of_their_mean_size": 3.2}, "ωB97M-V against r²SCAN+rVV10": {"on_each_member's_sign": {"agree": 3, "disagree": 0}, "on_each_pair's_order": {"agree": 3, "disagree": 0}, "mean_difference": 0.52, "mean_absolute_difference_as_percent_of_the_mean_size": 5.0, "mean_absolute_difference_in_changes_between_members_as_percent_of_their_mean_size": 0.5}, "RPBE against r²SCAN+rVV10": {"on_each_member's_sign": {"agree": 3, "disagree": 0}, "on_each_pair's_order": {"agree": 3, "disagree": 0}, "mean_difference": -2.76, "mean_absolute_difference_as_percent_of_the_mean_size": 26.8, "mean_absolute_difference_in_changes_between_members_as_percent_of_their_mean_size": 0.4}}}, {"quantity": "the energy of the whole removal from the bulk crystal, in eV", "methods_and_checks": ["A model of a step in thermal atomic layer etching. Materials and reagents are varied systematically, so this pair needn't be a known or workable etch. Each value is the energy of its equation's right side less the left, so a large positive one is a very unfavourable step. What isn't in square brackets is a gas. Each gas is the one written molecule, though some would condense or form dimers, as those of Al and Ga do strongly. Plane-wave PAW DFT, with no zero-point terms. Learned potentials proposed the structures, r²SCAN+rVV10 converged them, and any other method is a single point on those. RPBE has no dispersion term, so can put a state that dispersion binds, as it does a large adsorbed molecule, far too high. This sort missed our check against the temperatures at which chlorosilanes and TiCl₄ begin to etch fluoride powders, which tests only an order. Over 17 cases, the energy of an atom's whole removal from one flat face in r²SCAN+rVV10 put 28 of 38 like pairs (74%) in the measured order, where the mark was 75% and chance gives 50%. Those cases rest on seven slabs, and no other ligand or sort of surface was tested. With two or more ligands on the atom, one search alone can miss a far lower form. "], "members": [{"member": "1", "note": "[La's share of the crystal] + C₂H₆ → LaCl₂(C₂H₅) + HCl.", "r²SCAN+rVV10": 6.1, "HSE06-D3(BJ)": 6.22, "rev-vdW-DF2": 5.71, "RPBE": 4.08, "ωB97M-V": 6.4}, {"member": "2", "note": "[La's share of the crystal] + 2 C₂H₆ → LaCl(C₂H₅)₂ + 2 HCl.", "r²SCAN+rVV10": 8.84, "HSE06-D3(BJ)": 8.92, "rev-vdW-DF2": 8.35, "RPBE": 6.8, "ωB97M-V": 9.15}, {"member": "3", "note": "[La's share of the crystal] + 3 C₂H₆ → La(C₂H₅)₃ + 3 HCl.", "r²SCAN+rVV10": 11.68, "HSE06-D3(BJ)": 11.74, "rev-vdW-DF2": 11.11, "RPBE": 9.64, "ωB97M-V": 12.02}], "agreement": {"margin": 0.03, "all methods but RPBE": {"on_each_member's_sign": {"agree": 3, "disagree": 0}, "on_each_pair's_order": {"agree": 3, "disagree": 0}}, "all methods": {"on_each_member's_sign": {"agree": 3, "disagree": 0}, "on_each_pair's_order": {"agree": 3, "disagree": 0}}, "HSE06-D3(BJ) against r²SCAN+rVV10": {"on_each_member's_sign": {"agree": 3, "disagree": 0}, "on_each_pair's_order": {"agree": 3, "disagree": 0}, "mean_difference": 0.0867, "mean_absolute_difference_as_percent_of_the_mean_size": 1.0, "mean_absolute_difference_in_changes_between_members_as_percent_of_their_mean_size": 1.1}, "rev-vdW-DF2 against r²SCAN+rVV10": {"on_each_member's_sign": {"agree": 3, "disagree": 0}, "on_each_pair's_order": {"agree": 3, "disagree": 0}, "mean_difference": -0.483, "mean_absolute_difference_as_percent_of_the_mean_size": 5.4, "mean_absolute_difference_in_changes_between_members_as_percent_of_their_mean_size": 3.2}, "ωB97M-V against r²SCAN+rVV10": {"on_each_member's_sign": {"agree": 3, "disagree": 0}, "on_each_pair's_order": {"agree": 3, "disagree": 0}, "mean_difference": 0.317, "mean_absolute_difference_as_percent_of_the_mean_size": 3.6, "mean_absolute_difference_in_changes_between_members_as_percent_of_their_mean_size": 0.7}, "RPBE against r²SCAN+rVV10": {"on_each_member's_sign": {"agree": 3, "disagree": 0}, "on_each_pair's_order": {"agree": 3, "disagree": 0}, "mean_difference": -2.03, "mean_absolute_difference_as_percent_of_the_mean_size": 22.9, "mean_absolute_difference_in_changes_between_members_as_percent_of_their_mean_size": 0.4}}}]}